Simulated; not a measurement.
{"formula": "La2NiAuN", "space_group": "P4/mmm", "property": "magnetic ground state among collinear orders", "method": {"name": "r²SCAN", "program": "dft", "known_error": "On metals of V to Ni other than oxides and halides in our tests, it told rightly whether a magnet has a net moment or is an antiferromagnet in 82 of 96, made strong magnets' net moments 14% too large on average, and gave moments to 13 of 22 that have no magnetic order. Its competing phases and elements may have used any of our builds. Put on one zero, their energies agreed within 0.13 meV per atom in nine of ten, but about one magnetic run in fifty ended in another state."}, "notes": ["The moments are spins alone, and a site's is that within a sphere whose radius is about 0.4 of its atom's shortest bond.", "The values with spin–orbit coupling rest on a further run, with no atom moved and the spins started along c. All the others leave it out.", "Moments that are too large can reverse the polarisation's sign, as they do in iron.", "In our tests r²SCAN made most magnetic metals' net moments too large, a few by over half. A weak moment can be several times too large, and even a large one may not be real."], "caution": "Some of these results are doubtful; see the notes after them.", "values": {"magnetic_order": "ferromagnetic", "kind_of_order_is_decided_in_this_method": true, "net_moment_μB_per_formula_unit": 0.8, "magnetisation_T": 0.091, "site_moments_μB": {"Ni": 0.44, "Au": 0.03, "N": 0.13}, "spin_polarisation_at_fermi_level_percent": -24, "with_spin_orbit": {"sizes_of_spin_moments_μB": {"Ni": 0.42}, "net_spin_moment_μB_per_formula_unit": 0.71}, "without_it_on_the_same_k_points": {"sizes_of_spin_moments_μB": {"Ni": 0.45}, "net_spin_moment_μB_per_formula_unit": 0.87}, "list_of_orders": [{"order": "parallel spins", "energy_meV_per_magnetic_atom": 0}, {"order": "spins opposed in all of the Ni–Ni pairs at 5.25 Å", "energy_meV_per_magnetic_atom": 5.1}, {"order": "spins opposed in half of the Ni–Ni pairs at 5.25 Å", "energy_meV_per_magnetic_atom": 12.3}, {"order": "no moments", "energy_meV_per_magnetic_atom": 24}]}, "structure": {"cell": {"a": 5.249, "c": 3.709}, "sites": [["La", "2e", 0, 0.5, 0.5], ["Ni", "1a", 0, 0, 0], ["Au", "1c", 0.5, 0.5, 0], ["N", "1b", 0, 0, 0.5]], "relaxed_in": "r²SCAN", "starting_structure": "a calculated one from the Alexandria database"}, "ground_state": {"method": "r²SCAN", "program": "dft", "energy_above_hull_meV_per_atom": 108}, "notes_on_the_results": {"notes": ["By their coarse meshes of k-points, the list's energies can be several meV off.", "The polarisation is averaged over about 0.1 eV, and is negative since it favours the minority spin.", "The pairs that N bridges at over 140° are Ni–N–Ni at 3.71 Å (180°). DFT often gives a metal weak moments that the real one lacks, so this one's may not be real.", "This is the lowest state found from nine collinear starts. The list's distances and energies, per Ni, are from rougher runs with fewer k-points, on the structure relaxed from parallel spins. With the two compared states relaxed and with the full k-points, the best other state lies 4.8 meV per Ni higher."]}}